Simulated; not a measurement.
{"formula": "SrMnO3", "space_group": "P6_3/mmc", "property": "magnetic ordering temperature, exchange couplings and magnons", "method": {"name": "r²SCAN linear response, with a classical Monte Carlo", "program": "The DFT code and UppASD 6.0.2"}, "notes": ["The spins are turned slightly, with all the electrons free to relax, and the energy is mapped on E = −Σ J e·e over pairs of unit vectors, so a positive J favours parallel spins.", "The magnons are from linear spin-wave theory without anisotropy.", "The response leaves out the U with which the crystal was relaxed.", "The Curie–Weiss temperature is much rougher than an ordering temperature, and can have the wrong sign where couplings compete.", "A coupling's neighbours are the number of such pairs that an atom of its first site has, on average.", "With the same couplings, quantum spins S would have mean-field and Curie–Weiss temperatures (S + 1)/S times as large as these classical ones.", "The remaining notes are on the crystal's structure and ground state.", "In our tests on oxides, the gap in r²SCAN with a U missed measured ones by 0.5 eV on average, and was about as often too wide as too narrow.", "r²SCAN+U can choose the wrong magnetic order, or give one to a crystal that really has none."], "structure": {"cell": {"a": 5.448, "c": 9.077}, "sites": [["Sr", "2a", 0, 0, 0], ["Sr", "2c", "1/3", "2/3", 0.25], ["Mn", "4f", "1/3", "2/3", 0.6131], ["O", "6g", 0.5, 0, 0], ["O", "6h", 0.8189, 0.6378, 0.25]], "relaxed_in": "r²SCAN+U (U = 1.7 eV on Mn)", "starting_structure": "a measured one from the Crystallography Open Database"}, "values": {"neel_temperature_K": 206, "mean_field_temperature_K": 345, "curie_weiss_temperature_K": -387, "model_keeps_the_order": true, "magnon_bandwidth_meV": 61, "fastest_magnon_speed_km_per_s": 18, "mean_spins_with_what_they_induce_μB": {"Mn": 2.88}, "chief_couplings": [{"pair": "Mn–Mn", "distance_Å": 2.49, "neighbours": 1, "spins": "opposed", "J_meV": -17.4}, {"pair": "Mn–Mn", "distance_Å": 3.76, "neighbours": 3, "spins": "opposed", "J_meV": -25.9}, {"pair": "Mn–Mn", "distance_Å": 5.45, "neighbours": 6, "spins": "parallel", "J_meV": -0.9}]}, "measured": ["The measured Néel temperature is 278 K (quoted by Sacchetti et al., arXiv:cond-mat/0509468, 2005).", "Measured: Néel temperature 270 K (4H, three-dimensional order; dimer spins align below 350 K)."], "ground_state": {"method": "r²SCAN+U", "program": "dft", "energy_above_hull_meV_per_atom": 0, "magnetic_order": "antiferromagnetic"}, "notes_on_the_results": {"notes": ["In this calculation it is an insulator.", "All of one atom's couplings add up to: Mn +89.3 meV. In such a sum each counts as positive where it favours this order. The model fades them out between 7 and 14 Å, and each sum is of the faded ones, though the chief couplings are given whole. In the model, parallel spins lie 95 meV per spin above this order, with the structure held.", "In the model this order is stable against every small turn, so no spiral, canting or other order lies lower.", "The response is on a k-mesh of 108 points, with a smearing of 0.05 eV.", "For Cr, Mn, Fe and Ni, r²SCAN's couplings are usually too strong (judging by Alaei et al., arXiv:2504.15764). Classical spins order too low, which partly hides that in the temperature."]}, "run_times": {"this_property": ["r²SCAN single point (20 atoms, 75 k-points, spin-polarised, light settings): 15 s on 4 vCPUs (AMD EPYC).", "r²SCAN single point with exchange couplings (20 atoms, 108 k-points, spin-polarised): 4.8 min on 16 vCPUs (Intel Xeon).", "UppASD, classical Heisenberg Monte Carlo temperature scan with the model's ground state and spin waves (4 spins and 388 couplings per cell, supercells of some thousands of spins): 2.3 min on 2 vCPUs (AMD EPYC).", "Together these used 82 vCPU-minutes."]}}